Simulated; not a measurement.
{"formula": "Zr6RhP2", "space_group": "P-62m", "property": "relaxed structure and formation energy", "method": {"name": "r²SCAN", "program": "dft", "known_error": "On compounds other than oxides and halides in our tests, it missed measured formation enthalpies by 0.06 eV per atom and volumes by 1.6% on average. Its competing phases and elements may have used any of our builds. Put on one zero, their energies agreed within 0.13 meV per atom in nine of ten, but about one magnetic run in fifty ended in another state."}, "notes": ["A learned potential took the relaxation's first steps, and DFT finished it. No distortion of lower symmetry was looked for, except any that an order of spins or orbitals brings, so the crystal may be unstable against one.", "The hull is built from a list of measured and predicted phases of these elements, in the same method. Most of those were relaxed by a learned potential and then loosely by DFT, which in a few left the potential's cell as it was.", "In our tests the cohesive energies of 22 transition metals missed by 0.4 eV per atom on average, and a compound carries its elements' errors in proportion.", "The states at the Fermi level are averaged over about 0.1 eV.", "A label such as Zr1 counts that element's sites, in the structure's order.", "The formation energy is relative to ω-Zr (lower in r²SCAN than its usual form), fcc Rh and black P (measured enthalpies usually start from red P or else from white P, which lies higher).", "Our list of phases has no other structure of this formula, so none was compared."], "values": {"formation_energy_eV_per_atom": -0.94, "energy_above_hull_meV_per_atom": 71, "cohesive_energy_eV_per_atom": 6.09, "band_gap_eV": 0.0, "states_at_fermi_level_per_eV_per_atom": 0.93, "unenhanced_sommerfeld_coefficient_mJ_per_K2_per_mol_of_atoms": 2.19, "density_g_per_cm3": 6.86, "volume_Å3_per_atom": 19.15, "magnetic_order": "none", "dimensions_of_bonding": 3, "is_polar": false, "nearest_neighbours_Å": {"Zr–Rh": 2.64, "Zr–P": 2.79}, "neighbours": {"Zr1": "4 P at 2.87 Å, 8 Zr (2 at 3.00, 4 at 3.26 and 2 at 3.60 Å) and 1 Rh at 3.11 Å", "Zr2": "2 Rh at 2.64 Å, 2 P at 2.79 Å and 10 Zr at 3.00 to 3.60 Å", "Rh": "9 Zr (6 at 2.64 and 3 at 3.11 Å)", "P": "9 Zr (3 at 2.79 and 6 at 2.87 Å)"}, "shortest_distances_of_other_pairs_Å": {"Rh–Rh": 3.6}, "lowest_mixture_of_other_formulas": [{"formula": "Zr3P", "space_group": "P4_2/n", "share_of_atoms": 0.533, "formation_energy_eV_per_atom": -0.944, "structure_is_from": "the Materials Project"}, {"formula": "Zr7P4", "space_group": "C2/m", "share_of_atoms": 0.244, "formation_energy_eV_per_atom": -1.286, "structure_is_from": "the Materials Project"}, {"formula": "ZrRh", "space_group": "Pnma", "share_of_atoms": 0.222, "formation_energy_eV_per_atom": -0.871, "structure_is_from": "the Materials Project"}], "energy_above_that_mixture_meV_per_atom": 71}, "structure": {"cell": {"a": 7.437, "c": 3.599}, "sites": [["Zr", "3f", 0.4178, 0, 0], ["Zr", "3g", 0.7405, 0, 0.5], ["Rh", "1a", 0, 0, 0], ["P", "2d", "1/3", "2/3", 0.5]], "relaxed_in": "r²SCAN", "before_relaxation": {"source": "a calculated one from the Open Quantum Materials Database", "space_group": "P-62m", "cell": {"a": 7.45, "c": 3.607}, "sites": [["Zr", "3f", 0.4179, 0, 0], ["Zr", "3g", 0.7389, 0, 0.5], ["Rh", "1a", 0, 0, 0], ["P", "2d", "1/3", "2/3", 0.5]]}}, "notes_on_the_results": {"notes": ["Through its 4 P, Zr1 shares edges with 8 Zr, and corners with 16 Zr (Zr–P–Zr 70 to 141°). Through its 2 P, Zr2 shares edges with 2 Zr, and corners with 12 Zr (Zr–P–Zr 70 to 141°). That count leaves out Rh.", "No lower state came from starting with parallel or opposed spins. The first, coarse run had moments, which died in the relaxation."]}, "run_times": {"relaxation_and_ground_state": ["The learned potential PET-MAD, first guess at the structure, which DFT may not use (9 atoms): 14 s on 4 vCPUs (AMD EPYC).", "r²SCAN single point, 10 runs (9 atoms): from 7 s (250 k-points, light settings) to 27 s (250 k-points, spin-polarised, light settings) on 4 vCPUs (AMD EPYC), summing to 2.8 min.", "r²SCAN single point, 2 runs (18 atoms, spin-polarised, light settings): 16 s (5×5×5 k-mesh) and 24 s (180 k-points) on 16 vCPUs (AMD EPYC).", "r²SCAN relaxation, 3 runs (9 atoms): from 12 s (250 k-points, spin-polarised, 6 steps) to 16 s (686 k-points, 4 steps) on 16 vCPUs (AMD EPYC), summing to 44 s.", "r²SCAN single point with band energies (9 atoms, 297 k-points, bands at 132 k-points): 9 s on 16 vCPUs (AMD EPYC).", "Together these used 37 vCPU-minutes."]}}